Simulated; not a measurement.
{"formula": "LiAg3Np2S6", "space_group": "C2/m", "property": "Mössbauer parameters", "of": {"nucleus": "237Np"}, "method": {"name": "r²SCAN", "program": "dft", "known_error": "In our tests its isomer shifts missed 6 measured ones by 6 mm/s on average, of a range of 92."}, "notes": ["The parameters are for atoms at rest. They are calculated with harder PAW data than usual. Velocities are for the γ ray of 59.54 keV. The coupling is eQVzz, for the ground level's tabulated quadrupole moment Q of +3886 mb (Stone, IAEA, INDC(NDS)-0833, 2021).", "The isomer shift is against NpAl₂, from the density at the nucleus by a straight line that is fitted to the measured shifts of 6 sites. So few sites, of which only one is in a metal, make the known error itself unsure. The one of Np(VI) was missed by 16 mm/s when it was left out of the fit. We haven't compared this nucleus's calculated couplings with measured ones.", "Spin–orbit coupling is left out, which can move the gradients at and beside Np. In our tests it moved some heavy elements' by next to nothing, and Bi's in Bi₂Se₃ by over half.", "The gradients are those of the magnetic state, whose order, uneven filling of the orbitals or slight distortion can give a site a gradient or an asymmetry that the structure's symmetry forbids.", "The remaining notes are on the crystal's structure and ground state.", "A partly filled 5f shell has several states in r²SCAN, and a calculation can end in one that is up to 0.1 eV per atom above the lowest, with another gap and another ranking of the magnetic orders.", "The ground state's moments on neptunium are the spins alone, without the orbital moments that spin–orbit coupling brings. The real moments on neptunium, and their order, may be quite different, or they may vanish.", "r²SCAN puts the filled 5f levels of neptunium too high and the empty ones too low, so the real gap may be much wider than r²SCAN's.", "The ground state's two gaps alone don't show whether spin–orbit coupling has inverted the bands.", "With spin–orbit coupling a gap in r²SCAN is usually too narrow, unless the bands are inverted, so it needn't be nearer the real one than the gap without.", "r²SCAN can choose the wrong magnetic order, or give one to a crystal that really has none."], "structure": {"cell": {"a": 16.087, "b": 4.063, "c": 7.809, "beta": 100.39}, "sites": [["Li", "2a", 0, 0, 0], ["Ag", "2c", 0, 0, 0.5], ["Ag", "4i", 0.3326, 0, 0.1597], ["Np", "4i", 0.3428, 0, 0.6793], ["S", "4i", 0.168, 0, 0.095], ["S", "4i", 0.1699, 0, 0.563], ["S", "4i", 0.4952, 0, 0.2444]], "relaxed_in": "r²SCAN", "starting_structure": "a calculated one from the Alexandria database"}, "values": {"sites": {"Np": {"isomer_shift_mm_per_s": 0, "quadrupole_coupling_mm_per_s": null}}}, "ground_state": {"method": "r²SCAN", "program": "dft", "energy_above_hull_meV_per_atom": 42, "magnetic_order": "antiferromagnetic"}, "notes_on_the_results": {"notes": ["At Np the calculation gives a quadrupole coupling eQVzz of +33.00 mm/s, from Vzz = +16.9 at 59° to its shortest bond (to S) and η = 0.13, with Vzz in 10²¹ V/m².", "No quadrupole coupling is given as a value, since the f shell may be partly filled, and this calculation can't be relied on for which of its orbitals are filled.", "No hyperfine field is given, since at Np it usually comes mostly from the 5f electrons' orbital moment, which needs spin–orbit coupling."]}, "run_times": {"this_property": ["r²SCAN single point with electric field gradients (24 atoms, 80 k-points, spin-polarised, 800 eV cutoff): 13 min on 32 vCPUs (AMD EPYC)."]}}